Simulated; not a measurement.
{"formula": "ErIr2Si2", "space_group": "I4/mmm", "property": "plasma frequency and Fermi velocity", "method": {"name": "r²SCAN", "program": "Our DFT code and BoltzTraP2 26.3.1", "known_error": "In our tests on 28 metals, its plasma frequencies missed the measured ones by 13% in the median and were mostly too high, most of all in the magnets Fe and FeSn, at 1.7 and 2.6 times the measured."}, "notes": ["BoltzTraP2 interpolated the bands from 264 irreducible k-points. The sums over the Fermi surface are at 300 K, without spin–orbit coupling. The plasma frequency is Drude's, unscreened. All electrons are taken to have one mean free path λ, which isn't calculated. Correlations that make electrons heavier are left out.", "The remaining notes are on the crystal's structure and ground state.", "Er is calculated as trivalent, with its 4f electrons held in the core, so their moment and levels are left out. Its PAW file is pslibrary's, regenerated with an added f projector that was set by agreement with VASP.", "The ground state's values with spin–orbit coupling are our DFT code's without it, plus the changes that VASP finds in r²SCAN, since our DFT code can't add it with our PAW files that hold 4f electrons in the core."], "caution": "The crystal's structure or ground state is in some doubt; see the notes after the results.", "structure": {"cell": {"a": 4.048, "c": 9.86}, "sites": [["Er", "2a", 0, 0, 0], ["Ir", "4d", 0, 0.5, 0.25], ["Si", "4e", 0, 0, 0.3788]], "relaxed_in": "r²SCAN", "starting_structure": "a calculated one from the Materials Project"}, "values": {"plasma_frequency_eV": 4.53, "rms_fermi_velocity_1e5_m_per_s": 5.89, "resistivity_times_mean_free_path_1e-16_ohm_m2": 16.6, "lowest_plasma_frequency_eV": 3.93, "highest_plasma_frequency_eV": 5.53, "resistivity_times_mean_free_path_along_best_axis_1e-16_ohm_m2": 11.9, "resistivity_times_mean_free_path_along_worst_axis_1e-16_ohm_m2": 20.5}, "ground_state": {"method": "r²SCAN", "program": "our DFT code", "energy_above_hull_meV_per_atom": 0, "magnetic_order_without_4f_moments": "none"}, "notes_on_the_results": {"notes": ["The plasma frequency is 3.93 eV in the ab plane and 5.53 along c, with a root mean square of 4.53. On their own k-mesh, these sums have 0.37 states per eV and atom at the Fermi level.", "The resistivity times λ is 20.5 × 10⁻¹⁶ Ω m² in the ab plane and 11.9 along c, with a harmonic mean of 16.6.", "The remaining notes are on the crystal's structure and ground state.", "Learned potentials relaxed some other structures of this formula and put them higher, and DFT didn't calculate them, so one may still be lower."]}, "run_times": {"this_property": ["Our DFT code, r²SCAN single point with band energies, 3 runs (5 atoms, 576 k-points): from 8 s (bands at 89 k-points) to 15 s (bands at 320 k-points) on 4 vCPUs (AMD EPYC), summing to 36 s.", "BoltzTraP2, band interpolation and Boltzmann transport, 2 runs (5 atoms, 3 bands): 8 s (89 irreducible k-points) and 8 s (264 irreducible k-points) on 4 vCPUs (AMD EPYC).", "Together these used 3.5 vCPU-minutes."]}}